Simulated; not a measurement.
{"formula": "Gd2Mo3O12", "space_group": "Pba2", "property": "Bader charges", "method": {"name": "r²SCAN, with Bader's analysis of the density", "program": "our DFT code", "known_error": "In our tests on over 100 crystals, our DFT code's and VASP's mean charges of an element differed by 0.01 e in the median, and by about 0.3 e at most, in perchlorates, where our DFT code's match a calculation with all the electrons."}, "notes": ["Sites are numbered by element in the order of the structure's list, and are given only where an element's atoms differ by 0.05 e or more.", "A Bader charge is not an oxidation state: in a salt it's usually smaller, and in an alloy it also counts how the atoms share the space.", "Our own script averages the atoms' charges, and gives any maximum of the density on a bond between two like atoms of a non-metal or metalloid to those atoms.", "The remaining notes are on the crystal's structure and ground state.", "A real form can lie above another if it is made at high pressure or temperature. DFT can also misrank two forms, as r²SCAN puts rutile above anatase, and hcp Co above bcc.", "In a wide-gap oxide of Ti, V, Nb, Ta, Mo or W, the gap in r²SCAN is typically 0 to 15% below the measured edge of absorption, by our tests.", "r²SCAN can choose the wrong magnetic order, or give one to a crystal that really has none."], "caution": "The crystal's structure or ground state is in some doubt; see the notes after the results.", "values": {"mean_charges_e": {"Gd": 2.3, "Mo": 2.75, "O": -1.07}, "charges_of_unlike_sites_e": {"O1": -1.14, "O2": -1.05, "O3": -1.06, "O4": -1.06, "O5": -1.14, "O6": -1.06, "O7": -1.06, "O8": -1.05, "O9": -1.06, "O10": -1.06, "O11": -1.07, "O12": -1.06}, "mean_basin_volumes_Å3": {"Gd": 14.8, "Mo": 11.4, "O": 17.7}}, "structure": {"cell": {"a": 10.443, "b": 10.404, "c": 10.712}, "sites": [["Gd", "4c", 0.0049, 0.1889, 0], ["Gd", "4c", 0.1886, 0.4924, 0.4744], ["Mo", "4c", 0.0123, 0.2056, 0.3808], ["Mo", "4c", 0.2069, 0.5031, 0.0944], ["Mo", "4c", 0.2426, 0.7419, 0.7376], ["O", "4c", 0.0058, 0.6288, 0.4261], ["O", "4c", 0.0108, 0.1924, 0.2178], ["O", "4c", 0.117, 0.384, 0.0178], ["O", "4c", 0.125, 0.8165, 0.8308], ["O", "4c", 0.1282, 0.9934, 0.0464], ["O", "4c", 0.1121, 0.8859, 0.4461], ["O", "4c", 0.1442, 0.1696, 0.8371], ["O", "4c", 0.1544, 0.6587, 0.057], ["O", "4c", 0.1644, 0.1568, 0.4323], ["O", "4c", 0.1709, 0.623, 0.6439], ["O", "4c", 0.1822, 0.3548, 0.6393], ["O", "4c", 0.1959, 0.4775, 0.2559]], "relaxed_in": "r²SCAN", "starting_structure": "a measured one from the Crystallography Open Database"}, "ground_state": {"method": "r²SCAN", "program": "our DFT code", "energy_above_hull_meV_per_atom": 9, "magnetic_order": "antiferromagnetic", "kind_of_order_is_decided_in_this_method": false}, "notes_on_the_results": {"notes": ["The basins leave out 5% of the cell, where the density is under 0.001 electrons per bohr³.", "The remaining notes are on the crystal's structure and ground state.", "The crystal lies 9 meV per atom above another structure of this formula, a measured one (COD 4002087) in space group C2/c.", "The magnetic order is undecided, since the lowest states are too close to rank with confidence."]}, "run_times": {"this_property": ["Our DFT code, r²SCAN single point with Bader charges (68 atoms, 36 k-points, spin-polarised): 12 min on 16 vCPUs (AMD EPYC)."]}}